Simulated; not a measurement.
{"formula": "LaAsS", "space_group": "Pnma", "property": "surface energy and work function", "of": {"face": "(1 0 1)", "termination": "S (out of LaS), with La (out of LaS) at 0.65 Å and 2 As at 1.53 Å beneath it as cut"}, "method": {"name": "r²SCAN on a slab", "program": "dft", "known_error": "In our r²SCAN tests, work functions were 0.2 eV too low on average and up to 0.7 (37 faces of 16 crystals), and five elements' mean surface energies within 21% of measurement; compounds' are untested."}, "notes": ["The surface stress is rough: in our test on one face of a metal, it went from 0.8 to 1.9 N/m with the mesh and the thickness.", "The cut isn't flat, but goes round some atoms.", "The cut breaks 11.0 La–S (2.93 to 2.94 Å) and 5.5 La–As (3.36 Å) bonds per nm², for the two new faces together.", "The slab is bare and stoichiometric. A learned potential (PET-OMat) chose its cut and starting positions, from which r²SCAN relaxed it. A reconstruction may have been missed, and no other thickness was tried."], "caution": "Some of these results are doubtful; see the notes after them.", "values": {"surface_energy_J_per_m2": 0.88, "work_function_eV": null, "tensile_surface_stress_averaged_over_directions_N_per_m": 0.5, "outer_atoms_move_out_from_slab_middle_A": {"S": -0.11}}, "structure": {"cell": {"a": 17.784, "b": 3.975, "c": 4.083}, "sites": [["La", "4c", 0.1464, 0.25, 0.2305], ["As", "4c", 0.0025, 0.25, 0.6965], ["S", "4c", 0.3142, 0.25, 0.2335]], "relaxed_in": "r²SCAN", "starting_structure": "a calculated one from the Materials Project", "slab": {"atoms": 36, "thickness_A": 11.9, "surface_cell": {"a": 3.97, "b": 18.25, "gamma": 90.0}}}, "ground_state": {"method": "r²SCAN", "program": "dft", "energy_above_hull_meV_per_atom": 0, "magnetic_order": "none"}, "notes_on_the_results": {"notes": ["The crystal has next to no gap, but the slab has one of 0.30 eV, and its Fermi level is taken at the middle of that. So its levels are unreliable, and aren't given as values.", "The remaining notes are on the crystal's structure and ground state.", "Learned potentials relaxed some other structures of this formula and put them higher, and DFT didn't calculate them, so one may still be lower.", "The ground state's bands, in r²SCAN, touch or overlap only slightly, and that functional can close a real gap."]}, "run_times": {"this_property": ["The learned potential PET-OMat, first guess at the structure, which DFT may not use (12 atoms): 10 s on 4 vCPUs (AMD EPYC).", "The learned potential PET-OMat, screening and relaxations of candidate slabs, 3 runs (at most 128 atoms): from 40 s (1 face) to 3.1 min (12 faces) on 16 vCPUs, summing to 4.7 min.", "r²SCAN relaxation in a fixed cell, 3 runs (cell with vacuum): from 25 s (12 atoms, 90 k-points, 5 steps) to 1.8 min (36 atoms, 30 k-points, 6 steps) on 16 vCPUs (AMD EPYC), summing to 3.5 min.", "r²SCAN single point, 6 runs: from 23 s (12 atoms, 784 k-points) to 2.0 min (36 atoms, 56 k-points, cell with vacuum) on 16 vCPUs (AMD EPYC), summing to 4.6 min.", "r²SCAN single point with band energies, 2 runs (cell with vacuum): 46 s (12 atoms, 196 k-points, bands at 39 k-points) and 56 s (36 atoms, 42 k-points, bands at 15 k-points) on 16 vCPUs (AMD EPYC).", "Together these used 3.9 vCPU-hours.", "These runs were for 3 cuts of its faces together."]}}